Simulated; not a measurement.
{"formula": "BiSbTe", "space_group": "Pnma", "property": "quasiparticle band gap", "method": {"name": "G₀W₀ from HSE06, without phonons or spin–orbit coupling", "program": "dft", "known_error": "In our tests on nine simple compounds of Tl, Pb or Bi, G₀W₀ from r²SCAN was 0.7 eV too wide on average without spin–orbit coupling, and a start from HSE06 adds about 0.25 eV."}, "caution": "The crystal's structure or ground state is in some doubt; see the notes after the results.", "values": {"band_gap_eV": null}, "structure": {"cell": {"a": 8.396, "b": 4.266, "c": 11.088}, "sites": [["Bi", "4c", 0.1492, 0.25, 0.2235], ["Sb", "4c", 0.1145, 0.25, 0.4924], ["Te", "4c", 0.085, 0.25, 0.8487]], "relaxed_in": "r²SCAN+rVV10", "starting_structure": "a calculated one from the Alexandria database"}, "ground_state": {"method": "r²SCAN+rVV10", "program": "dft", "energy_above_hull_meV_per_atom": 64, "band_gap_eV": 0.0, "band_gap_with_spin_orbit_eV": 0.0, "magnetic_order": "none"}, "notes_on_the_results": {"notes": ["G₀W₀ gives no result, since HSE06 leaves this crystal with no gap, or one under 0.1 eV, and so would screen it as a metal. It counts as no value, but on 20 k-points and with nothing extrapolated, the gap was 0.08 eV at the start and 0.08 in G₀W₀.", "The remaining notes are on the crystal's structure and ground state.", "The ground state's bands, in r²SCAN+rVV10, touch or overlap only slightly, and that functional can close a real gap.", "Spin–orbit coupling takes the ground state's density of states at the Fermi level from 0.02 to 0.05 per eV per atom."]}, "run_times": {"this_property": ["G₀W₀@HSE06 quasiparticle energies with their ground state (12 atoms, 20 k-points, 994 bands, 100 eV screening cutoff): 2.2 min on 16 vCPUs (Intel Xeon)."]}}